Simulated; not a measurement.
{"formula": "AgSnSe2", "space_group": "R-3m", "property": "Bader charges", "method": {"name": "r²SCAN, with Bader's analysis of the density", "program": "our DFT code", "known_error": "In our tests on over 100 crystals, our DFT code's and VASP's mean charges of an element differed by 0.01 e in the median, and by about 0.3 e at most, in perchlorates, where our DFT code's match a calculation with all the electrons."}, "notes": ["A Bader charge is not an oxidation state: in a salt it's usually smaller, and in an alloy it also counts how the atoms share the space.", "Our own script averages the atoms' charges, and gives any maximum of the density on a bond between two like atoms of a non-metal or metalloid to those atoms.", "Electrons between the atoms, as in an electride, count as an atom's unless the density has a maximum there.", "The values leave out spin–orbit coupling."], "values": {"mean_charges_e": {"Ag": 0.39, "Sn": 1.07, "Se": -0.73}, "mean_basin_volumes_Å3": {"Ag": 19.1, "Sn": 20.3, "Se": 26.4}}, "structure": {"cell": {"a": 4.029, "c": 19.675}, "sites": [["Ag", "3a", 0, 0, 0], ["Sn", "3b", 0, 0, 0.5], ["Se", "6c", 0, 0, 0.2519]], "relaxed_in": "r²SCAN", "starting_structure": "a calculated one from the Materials Project"}, "ground_state": {"method": "r²SCAN", "program": "our DFT code", "energy_above_hull_meV_per_atom": 0, "magnetic_order": "none"}, "run_times": {"this_property": ["Our DFT code, r²SCAN single point with Bader charges (4 atoms, 2,704 k-points): 46 s on 4 vCPUs (AMD EPYC)."]}}